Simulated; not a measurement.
{"formula": "LaCuTeS", "space_group": "P2_1/c", "property": "electric field gradients and quadrupole couplings", "method": {"name": "r²SCAN", "program": "dft", "known_error": "In our tests on 74 crystals, 83 quadrupole couplings of various elements lay typically 10% from the measured ones, and within 25% four times in five, though small ones can be far off."}, "notes": ["The gradients are for atoms at rest. Vzz is the tensor's principal value of largest size. A coupling is the size of eQVzz/h, for the isotope's tabulated quadrupole moment Q (Stone, IAEA, INDC(NDS)-0833, 2021).", "Spin–orbit coupling is left out, which can move the gradients at and beside Te. In our tests it moved some heavy elements' by next to nothing, and Bi's in Bi₂Se₃ by over half.", "The remaining notes are on the crystal's structure and ground state.", "r²SCAN puts Cu's and Ag's filled d levels too high, so such a compound's gap is typically 0.6 to 1.1 eV too narrow, and can close.", "With spin–orbit coupling a gap in r²SCAN is usually too narrow, so it needn't be nearer the real one than the gap without."], "structure": {"cell": {"a": 6.514, "b": 7.792, "c": 7.513, "beta": 94.69}, "sites": [["La", "4e", 0.1427, 0.0292, 0.2765], ["Cu", "4e", 0.4289, 0.6541, 0.4564], ["Te", "4e", 0.3805, 0.1088, 0.7229], ["S", "4e", 0.0947, 0.7277, 0.4999]], "relaxed_in": "r²SCAN", "starting_structure": "a measured one from the Crystallography Open Database"}, "values": {"sites": {"La": {"Vzz_1e21_V_per_m2": -9.04, "asymmetry": 0.41, "isotope": "139La", "quadrupole_coupling_size_MHz": 45.0, "highest_NQR_line_MHz": 9.48}, "Cu": {"Vzz_1e21_V_per_m2": -1.74, "asymmetry": 0.46, "Vzz_axis": "towards a neighbouring S", "isotope": "63Cu", "quadrupole_coupling_size_MHz": 9.23, "highest_NQR_line_MHz": 4.78}, "Te": {"Vzz_1e21_V_per_m2": 22.8, "asymmetry": 0.58}, "S": {"Vzz_1e21_V_per_m2": 3.62, "asymmetry": 0.51, "isotope": "33S", "quadrupole_coupling_size_MHz": 6.08, "highest_NQR_line_MHz": 3.17}}}, "ground_state": {"method": "r²SCAN", "program": "dft", "energy_above_hull_meV_per_atom": 0, "magnetic_order": "none"}, "notes_on_the_results": {"notes": ["By Löwdin's projections, Cu's d orbitals hold 9.81 electrons, and dxy + dx²−y² − (dxz + dyz)/2 − dz² is +0.02, with z along the axis of Vzz. These counts move charge from anions to cations, so they compare only between sites with like neighbours, and to about 0.03 electron. A positive imbalance makes Vzz more positive, but uneven p orbitals, which aren't counted, often outweigh it."]}, "run_times": {"this_property": ["r²SCAN single point with electric field gradients (16 atoms, 112 k-points): 14 s on 16 vCPUs (Intel Xeon).", "r²SCAN single point (16 atoms, 112 k-points): 19 s on 16 vCPUs (AMD EPYC).", "Together these used 8.8 vCPU-minutes."]}}